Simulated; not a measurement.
{"step": "Al(EtCp)(CH3)2* → Al(CH3)2* + (EtCp)*", "abbreviations": {"EtCp": "ethylcyclopentadienyl, C7H9"}, "face": "Ni₂Al₃(10-11)", "about": "Part of a network of reactions for the thermal atomic layer deposition of Ni2Al3 on itself. The slab was cut from the crystal at rev-vdW-DF2's lattice (a = 4.023, c = 4.895 Å), and is 8.5 Å thick, with its lowest 56% of atoms held and Al outermost. In rev-vdW-DF2 it had the lowest surface energy of 27 endings of 9 low-index faces that aren't polar, each in its smallest cell, at chemical potentials midway between those of the film's equilibria with its two neighbouring solids. In rev-vdW-DF2's tests of this slab with Cl, CO and an adatom, a finer k-mesh than the energies' moved an energy of adsorption by up to 0.01 eV (0.9%), a wider cell (where the site was the same) by 0.01 eV (0.9%), and more held layers by 0.04 eV (2.9%), where the percentages are of those energies' mean size.", "method": "Plane-wave PAW DFT in our DFT code. rev-vdW-DF2 made the structures and vibrations, from starts that learned potentials proposed, and r²SCAN+rVV10, optB88-vdW and RPBE are single points on those structures. optB88-vdW is close kin to rev-vdW-DF2, so their agreement shows little, and RPBE has no dispersion, so it binds large fragments too weakly. A star marks what is adsorbed. Each fragment is alone in its cell on a clean face, where a film that grows is crowded and rough. Energies are electronic, with no zero-point energy unless they say so. The slab is Al96Ni48, with its lowest 80 atoms held, in a cell of 1.93 nm² by 27.5 Å, with a dipole correction. Its k-mesh is 2×2 shifted for structures and 3×3 for energies, which are extrapolated from a Gaussian smearing of 0.2 eV. Each energy had a search for lower electronic states. rev-vdW-DF2's also tested for a magnet, and the other methods have spin only where it found one. Wavenumbers are with the slab held still, so by the reduced mass the stretch of a bond to one of its atoms is too low, by up to about half where that atom is much the lighter. Reactants and products are each at their lowest found, and apart, from runs that aren't among those timed here. Free molecules and solids were relaxed in rev-vdW-DF2 too, in cells and meshes of their own, and each method has one cutoff for them and the slab. Atoms count as bonded within 1.22 times the sum of their covalent radii plus 0.1 Å, and hollows of different stacking aren't told apart.", "search": "The learned potential PET-MAD began 32 scans, and refined the lowest, which it also tried at 24 other places. Another learned potential climbed from 32 copies of the lowest tops. DFT tried 4 of the lowest paths, and a lower one may exist. Moves between sites and conformers are taken to be faster than the step. One calculator jumped between all these structures, which is the likely cause of any warning on its trajectory's energy.", "known_errors": ["Against 15 barriers of small molecules on Ru, Rh, Ir and NiAl, derived from measurements (three are those of functionals that match molecular beams, one of them RPBE), the mean absolute error was 0.41 eV (46% of the mean size) in rev-vdW-DF2, 0.50 (55%) in r²SCAN+rVV10, 0.35 (39%) in optB88-vdW and 0.16 (18%) in RPBE. On average rev-vdW-DF2 put the 7 from the gas 0.56 eV (77%) too low, the 5 splittings on the surface 0.29 eV (31%) too low and the 3 recombinations 0.28 eV (22%) too high. In rev-vdW-DF2, 29 differences between them of over 0.2 eV (0.87 on average) were 58% off, and 86% had the right sign. So rev-vdW-DF2 missed our pass mark (0.2 eV and 25%, with differences under 50% off and 85% right in sign). RPBE met it. Trends between faces are barely tested. No measured case had a halogen, a precursor or a large ligand, or was on Mo or a silicide.", "In all 26 whole reactions that were checked against tabulated enthalpies (of metal halides, carbonyls and RuO₄), all four methods put the way from the gaseous precursor to the film too far uphill, by a mean 1.6 to 1.9 eV a molecule (47% to 57% of the mean size). Their spread doesn't show this error, and how it's shared among the steps is unknown.", "A random 162 steps were searched again on PET-MAD alone, about three times as hard and from another seed. In rev-vdW-DF2 its top was over 0.1 eV lower (about 14% of a typical barrier) in 24, and that much higher in 11. Only 10 of the lower ones were converged saddles that lead to the products, and those were at most 0.5 eV lower.", "As a test of the program alone, VASP made r²SCAN+rVV10 single points on the same structures for 1099 steps of smaller fragments without spin. Its barriers differed from our DFT code's by a mean 0.004 eV (0.6% of their mean size), and by at most 0.03."], "outcome": "The top is a saddle that was converged on DFT's forces, with a negative curvature along its mode. DFT relaxations from its two sides gave the structures before and after it. Those could stop at 0.05 eV/Å, so either may be a shelf and no true minimum.", "top_above_the_reactants_eV": {"rev-vdW-DF2": 0.13, "r²SCAN+rVV10": 0.02, "optB88-vdW": 0.22, "RPBE": 0.36, "range": "0.34 eV, 186% of their mean size (0.20 eV without RPBE)"}, "top_above_the_free_molecule_eV": {"rev-vdW-DF2": -1.86, "r²SCAN+rVV10": -2.09, "optB88-vdW": -1.83, "RPBE": -0.16, "range": "1.93 eV, 130% of their mean size (0.26 eV without RPBE)", "signs": "agree"}, "reaction_energy_eV": {"rev-vdW-DF2": -0.48, "r²SCAN+rVV10": -0.51, "optB88-vdW": -0.47, "RPBE": -0.54, "range": "0.07 eV, 14% of their mean size (0.04 eV without RPBE)", "signs": "agree"}, "rates": {"about": "By transition-state theory, at kT/h over the highest in free energy of the top and the two sides, with no tunnelling, diffusion or count of equivalent paths. Where two fragments meet, a constant is per site, and is to be multiplied by both coverages. The adsorbate's atoms vibrate harmonically on a rigid slab, with imaginary modes and those under 50 cm⁻¹ raised to that, which understates the entropy of what is loosely bound.", "°C": [200, 300, 400], "forward": {"rev-vdW-DF2_zero_point_change_to_the_top_eV": -0.01, "rev-vdW-DF2_prefactor_over_the_top_at_300_°C_per_s": "3.9e+11", "log10_rate_constant_per_s": {"rev-vdW-DF2": [10.3, 10.5, 10.7], "r²SCAN+rVV10": [11.5, 11.5, 11.5], "optB88-vdW": [9.4, 9.8, 10.1], "RPBE": [7.9, 8.6, 9.0], "range": [3.6, 2.9, 2.5], "range_without_RPBE": [2.1, 1.7, 1.4]}}, "backward": {"rev-vdW-DF2_zero_point_change_to_the_top_eV": 0.0, "rev-vdW-DF2_prefactor_over_the_top_at_300_°C_per_s": "2.3e+12", "log10_rate_constant_per_s": {"rev-vdW-DF2": [5.9, 7.0, 7.8], "r²SCAN+rVV10": [6.7, 7.7, 8.4], "optB88-vdW": [5.1, 6.4, 7.3], "RPBE": [2.8, 4.5, 5.6], "range": [3.9, 3.2, 2.8], "range_without_RPBE": [1.6, 1.3, 1.1]}}, "from_the_gas": {"about": "Of an ideal gas that is trapped at every collision, and then either leaves or takes this step, on 15 sites a nm².", "collisions_per_site_and_s_at_10_Pa": [6600.0, 6000.0, 5500.0], "log10_chance_per_collision": {"rev-vdW-DF2": [0.0, 0.0, 0.0], "r²SCAN+rVV10": [0.0, 0.0, 0.0], "optB88-vdW": [0.0, 0.0, 0.0], "RPBE": [-5.5, -5.8, -6.0], "range": [5.5, 5.8, 6.0], "range_without_RPBE": [0.0, 0.0, 0.0]}}}, "in_rev-vdW-DF2": {"apart": {"Al(EtCp)(CH3)2*": "Al to 4 Al; C to 1 Al (×3)", "Al(CH3)2*": "Al to 4 Al; C to 1 Al", "(EtCp)*": "C to 1 Al (×3)"}, "along_the_path": {"before": {"eV_against_the_top_on_the_structures_mesh": -0.02, "parting_Al1–C20_Å": 2.28, "bonded": "Al to 3 Al and 1 Ni; C to 1 Al (×5)"}, "top": {"eV_against_the_top_on_the_structures_mesh": 0.0, "parting_Al1–C20_Å": 2.6, "bonded": "Al to 4 Al and 1 Ni; C to 1 Al (×5)"}, "after": {"eV_against_the_top_on_the_structures_mesh": -0.15, "parting_Al1–C20_Å": 3.49, "bonded": "Al to 4 Al and 1 Ni; C to 1 Al (×5)"}}, "at_the_top": {"bonds_to_the_slab_Å": {"Al1–Al(s)": [2.6, 2.6, 2.81, 2.95], "Al1–Ni(s)": [2.64], "C2–Al(s)": [2.33], "C18–Al(s)": [2.34], "C20–Al(s)": [2.15], "C22–Al(s)": [2.04], "C24–Al(s)": [2.13]}, "own_bonds_Å": {"Al1–C2": 2.09, "Al1–C6": 1.98, "C10–C14": 1.53, "C14–C17": 1.5, "C17–C18": 1.4, "C18–C20": 1.52, "C20–C22": 1.59, "C17–C24": 1.45, "C22–C24": 1.55}, "bader_charge_e": -1.85, "bader_charges_e": {"Al1": 1.8, "C2": -0.87, "C6": -0.7, "C10": 0.02, "C14": 0.04, "C17": -0.05, "C18": -0.36, "C20": -0.65, "C22": -0.58, "C24": -0.5}, "work_function_eV": {"clean": 3.88, "with_it": 3.55}, "d_band_centre_of_the_bonded_atoms_when_clean_eV": -2.23, "largest_move_of_a_slab_atom_Å": 0.34, "wavenumbers_cm-1": "51i 63 65 80 84 114 121 127 148 167 174 181 192 202 234 264 291 313 406 437 457 520 547 568 596 610 627 641 671 684 743 756 786 832 884 906 965 985 992 1036 1047 1060 1104 1147 1173 1186 1205 1210 1239 1277 1354 1362 1363 1384 1388 1389 1397 1439 1446 1456 2866 2879 2881 2912 2912 2913 2920 2933 2986 2989 2990 2992 2996 3013 3078", "structure_Å": "Al1 0.00 0.00 1.64; C2 0.76 1.78 2.43; H3 1.57 1.41 3.10; H4 -0.14 2.00 3.03; H5 1.11 2.78 2.11; C6 -1.01 -0.89 3.09; H7 -1.78 -0.20 3.47; H8 -0.34 -1.14 3.93; H9 -1.52 -1.82 2.78; C10 2.10 -5.65 3.36; H11 2.35 -6.63 3.79; H12 1.43 -5.13 4.07; H13 1.53 -5.81 2.44; C14 3.37 -4.84 3.11; H15 4.07 -5.42 2.47; H16 3.93 -4.69 4.05; C17 3.19 -3.48 2.50; C18 1.97 -2.86 2.22; H19 1.02 -3.25 2.60; C20 2.17 -1.37 2.02; H21 1.79 -0.84 2.92; C22 3.75 -1.19 1.98; H23 4.07 -0.55 2.82; C24 4.30 -2.63 2.14; H25 5.21 -2.75 2.74; Ni(s) -0.20 0.14 -0.99; Al(s) 1.76 -0.91 -0.04; Al(s) 1.09 1.82 0.13; Al(s) -0.92 -1.92 -0.20; Al(s) -2.07 1.33 0.01; Al(s) 1.86 -3.68 0.03; Al(s) 4.37 -0.46 0.18; Al(s) 4.86 -3.28 0.19"}}, "notes": ["Whatever has over nine atoms other than H is in a wider cell than the rest. Each energy is taken against its own cell's clean slab.", "No barrier was sought between the gas and its adsorbed state."], "doubts": ["Some of these results are doubtful; see the notes after them."], "notes_on_the_results": {"doubts": ["Al(EtCp)(CH3)2* has a ring that lies on the slab, and holds its Al by only one carbon, so it's well on the way to splitting."]}, "run_times": ["a search for a fragment's poses with the learned potential PET-MAD (169 atoms): 2,154 s on 16 vCPUs (AMD EPYC).", "a search for a step's saddles with the learned potential PET-MAD (169 atoms): 1,611 s on 16 vCPUs (AMD EPYC).", "rev-vdW-DF2 search for a saddle and its ends in our DFT code, with the learned potential PET-MAD choosing the steps, 2 runs (169 atoms): 2,079 to 2,749 s each on 16 vCPUs (AMD EPYC, Intel Xeon).", "rev-vdW-DF2 relaxation of a slab in our DFT code (144 atoms): 128 s on 16 vCPUs (Intel Xeon).", "rev-vdW-DF2 single point on a slab in our DFT code, with a search for lower electronic states, 2 runs (144 atoms): 99 to 707 s each on 16 vCPUs (AMD EPYC, Intel Xeon).", "r²SCAN+rVV10 single point on a slab in our DFT code, with a search for lower electronic states, 2 runs (144 to 169 atoms): 380 to 665 s each on 16 vCPUs (Intel Xeon).", "optB88-vdW single point on a slab in our DFT code, with a search for lower electronic states, 2 runs (144 to 169 atoms): 102 to 169 s each on 16 vCPUs (AMD EPYC).", "RPBE single point on a slab in our DFT code, with a search for lower electronic states, 2 runs (144 to 169 atoms): 76 to 144 s each on 16 vCPUs (AMD EPYC).", "searches for saddles and their ends with a learned potential, and not DFT (169 atoms): 52 s on one shared H100.", "a run of our DFT code that needed more memory (169 atoms): 292 s on 16 vCPUs (AMD EPYC).", "rev-vdW-DF2 single point on a slab in our DFT code, with a search for lower electronic states (169 atoms): 311 s on 32 vCPUs (AMD EPYC).", "rev-vdW-DF2 force constants of an adsorbate by finite differences in our DFT code, 5 runs (169 atoms): 932 to 2,958 s each on 16 vCPUs (AMD EPYC, Intel Xeon)."]}